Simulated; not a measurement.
{"formula": "LiBiF4", "space_group": "I4_1/a", "property": "Seebeck coefficient against doping and temperature", "of": {"carriers": "holes"}, "method": {"name": "Boltzmann equation at a constant relaxation time, on r²SCAN's bands with spin–orbit coupling", "program": "The DFT code and BoltzTraP2 26.3.1", "known_error": "In our only tests with gaps over 1 eV in r²SCAN, on three oxides and TiCoSb, whose gaps reach 2.2 eV, it fell short of all 14 measured coefficients, typically by a third."}, "notes": ["BoltzTraP2 interpolated the bands from 103 k-points that symmetry leaves distinct, and misses further points near the edges by about 1 meV.", "Each mass is that of one parabolic band with as many holes and the same conductivity or Seebeck coefficient.", "The values without an axis are for grains of all orientations side by side.", "While one sign of carrier conducts, the coefficient depends on how the relaxation time changes with energy, and not on its length. The second set of values has scattering in proportion to the density of states, which in doped crystals missed measurements by more, nearly always falling short, and sometimes had the wrong sign.", "Doping only moves the Fermi level in the static crystal's bands, which is crude at 10²¹ per cm³. Phonon drag and polarons are left out, and whether the crystal can be so doped or so heated isn't calculated.", "The remaining notes are on the crystal's structure and ground state.", "Without spin–orbit coupling, the gap in r²SCAN of a compound of Pb, Bi or Po can be far wider than the real one, as it is in PbTe and Bi₂Te₃.", "With spin–orbit coupling a gap in r²SCAN is usually too narrow, so it needn't be nearer the real one than the gap without."], "caution": "Some of these results are doubtful; see the notes after them.", "structure": {"origin_choice": 2, "cell": {"a": 5.264, "c": 11.239}, "sites": [["Li", "4a", 0, 0.25, 0.125], ["Bi", "4b", 0, 0.25, 0.625], ["F", "16f", 0.158, 0.0243, 0.795]], "relaxed_in": "r²SCAN", "starting_structure": "a measured one from the Crystallography Open Database"}, "values": {"net_doping_per_cm3": [1e+18, 1e+19, 1e+20, 1e+21], "seebeck_coefficient_microvolt_per_K": {"300 K": [687, 489, 292, 109], "600 K": [757, 559, 361, 166], "900 K": [789, 590, 392, 194]}, "seebeck_coefficient_with_scattering_by_density_of_states_microvolt_per_K": {"300 K": [654, 456, 260, 84], "600 K": [723, 524, 327, 134], "900 K": [759, 561, 363, 166]}, "seebeck_coefficient_by_axis_microvolt_per_K": {"a": {"300 K": [697, 499, 301, 117], "600 K": [767, 569, 370, 175], "900 K": [797, 599, 400, 201]}, "c": {"300 K": [680, 482, 285, 103], "600 K": [749, 550, 352, 159], "900 K": [781, 583, 384, 186]}}, "conductivity_over_relaxation_time_1e18_per_ohm_m_s": {"300 K": [0.0075, 0.075, 0.75, 7.7], "600 K": [0.0073, 0.073, 0.73, 7.1], "900 K": [0.0066, 0.066, 0.66, 6.3]}, "conductivity_over_relaxation_time_by_axis_1e18_per_ohm_m_s": {"a": {"300 K": [0.0047, 0.047, 0.48, 5.2], "600 K": [0.005, 0.05, 0.5, 5.0], "900 K": [0.0047, 0.047, 0.47, 4.6]}, "c": {"300 K": [0.013, 0.13, 1.3, 13], "600 K": [0.012, 0.12, 1.2, 11], "900 K": [0.01, 0.1, 1.0, 9.7]}}, "fermi_level_below_the_valence_band_top_eV": {"300 K": [-0.14, -0.08, -0.02, 0.07], "600 K": [-0.34, -0.22, -0.1, 0.05], "900 K": [-0.55, -0.37, -0.19, 0.01]}, "conductivity_mass_in_electron_masses": {"300 K": [3.8, 3.8, 3.8, 3.7], "600 K": [3.9, 3.9, 3.9, 4.0], "900 K": [4.3, 4.3, 4.3, 4.5]}, "seebeck_mass_in_electron_masses": {"300 K": [4.5, 4.5, 4.4, 4.0], "600 K": [3.9, 3.9, 3.8, 3.6], "900 K": [3.3, 3.3, 3.3, 3.0]}, "highest_power_factor_over_relaxation_time_1e10_W_per_m_K2_s": {"300 K": 9.8, "600 K": 20, "900 K": 24}, "doping_at_that_power_factor_per_cm3": {"300 K": 6e+20, "600 K": 1e+21, "900 K": 1e+21}, "seebeck_coefficient_at_that_power_factor_microvolt_per_K": {"300 K": 148, "600 K": 170, "900 K": 194}, "gap_of_these_bands_eV": 4.55}, "ground_state": {"method": "r²SCAN", "program": "dft", "energy_above_hull_meV_per_atom": 0, "magnetic_order": "none"}, "notes_on_the_results": {"notes": ["The bands have a gap of 4.55 eV, against a gap of 5.40 eV without spin–orbit coupling.", "Within 0.3 eV of their top, the valence bands have maxima at Γ (one valley).", "The highest power factor is sought among the dopings of 10¹⁷ to 10²¹ per cm³ that give the coefficient the carriers' own sign, and leave the Fermi level within 0.5 eV of the gap. At 900 K it is still rising at one of those limits.", "The remaining notes are on the crystal's structure and ground state.", "Learned potentials relaxed some other structures of this formula and put them higher, and DFT didn't calculate them, so one may still be lower."]}, "run_times": {"this_property": ["r²SCAN+SOC single point with band energies, 2 runs (12 atoms, 75 k-points): 9 s (bands at 39 k-points) and 20 s (bands at 104 k-points) on 16 vCPUs (AMD EPYC).", "BoltzTraP2, band interpolation and Boltzmann transport (12 atoms, 4 bands, 103 irreducible k-points): 4 s on 4 vCPUs (AMD EPYC).", "BoltzTraP2, band interpolation and search for valleys (12 atoms, 4 bands, 103 irreducible k-points): 2 s on 4 vCPUs (AMD EPYC).", "Together these used 8.1 vCPU-minutes."]}}